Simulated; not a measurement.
{"formula": "AgZn2InS4", "space_group": "I-42m", "property": "point defect", "of": {"defect": "Al on Zn's site"}, "method": {"name": "DD-RSH-CAM supercell at one k-point, with the atoms held where r²SCAN left them after a search in PBEsol, and corrected for its size", "program": "VASP 6.6.1, with our DFT code for the band gap and the permittivities, and pydefect 0.10.1 for the correction", "known_error": "Seventeen donors' levels were 0.19 eV from measured ones on average, but the six deeper than 0.1 eV were 0.4 off and the worst 1.7."}, "notes": ["Charges from +1 to −1 were calculated, in a supercell of 48 atoms whose images lie 10.5 Å apart. There, at one mean-value k-point, away from Γ, VASP relaxed ten defect structures with PBEsol, and then, with r²SCAN, the best at each charge that the defect held. A relaxation stops, often at its first step in the second functional, once it is predicted to gain under 4 meV more in the first or 8 meV in the second, and that gain is counted. One that runs out of steps may have up to 50 meV left. The size correction (after Kumagai and Oba) uses a static permittivity of 9.1 to 9.3 by axis.", "Only the nearest neighbours are listed, so longer bonds may be left out.", "A shallow level's depth isn't the hybrid's own, since the model takes its mass and permittivity from the study in r²SCAN.", "The remaining notes are on the crystal's structure and ground state.", "r²SCAN puts Cu's and Ag's filled d levels too high, so such a compound's gap is typically 0.6 to 1.1 eV too narrow, and can close."], "structure": {"cell": {"a": 5.588, "c": 11.236}, "sites": [["Ag", "2a", 0, 0, 0], ["Zn", "4d", 0, 0.5, 0.25], ["In", "2b", 0, 0, 0.5], ["S", "8i", 0.2455, 0.2455, 0.3637]], "relaxed_in": "r²SCAN", "starting_structure": "a calculated one, made by putting other elements into a structure from the Materials Project or the Crystallography Open Database and relaxing it with the learned potential PET-OMat"}, "values": {"host_band_gap_eV": 2.75, "stable_charges": [1, 0], "transition_levels": [{"charges": "+1/0", "above_valence_band_eV": 2.72, "below_conduction_band_eV": 0.03, "kind": "shallow donor"}]}, "ground_state": {"method": "r²SCAN", "program": "our DFT code", "energy_above_hull_meV_per_atom": 18, "magnetic_order": "none"}, "notes_on_the_results": {"notes": ["VASP then ran DD-RSH-CAM on three of the defect's structures and on the perfect cell, with the atoms held. Those are the states that were stable in r²SCAN or might become so, and the hybrid hasn't tested any other charge. The valence-band top is the perfect cell's highest level, moved by r²SCAN's step from its k-point to the true top, and the gap of 2.8 eV is DD-RSH-CAM's by our DFT code. DD-RSH-CAM's share of exact exchange falls from 100% at short range to 17% at long range, which is the inverse of the crystal's electronic permittivity, and is half way between at 0.4 Å.", "As the Fermi level rises through the gap, the defect's charge goes from +1 to 0. (+1/0) is shallow: no deeper state of its electron was found, and a hydrogen-like model with a calculated band mass of 0.18 free-electron masses binds it by roughly 0.03 eV. No negative state was found to be stable in the gap (though the crossing (+1/−1) lies only 0.47 eV inside the conduction band).", "Counting from the valence-band top, the study from r²SCAN's energies, in HSE06's gap of 2.2 eV, has (+1/0) shallow, about 0.03 eV from the conduction-band bottom by a hydrogen-like model.", "At a charge of +1, it has 4 S at 2.28 Å, where Zn had 4 S at 2.35 Å.", "In DD-RSH-CAM some of the charge is in a band at a charge of 0, so that state is left out.", "At a charge of −1 the extra electrons spread widely from each of the search's usual starting structures that settled in PBEsol, whose conduction band lies too low. So three distorted starting structures were relaxed again at a k-point where that band lies 0.38 eV higher. The lowest structure that kept those electrons localised was relaxed in r²SCAN at the usual k-point, and kept them there too.", "These further numbers aren't settled. A state at a charge of 0 isn't counted, since some of the charge is in a band. If it is counted, then by DD-RSH-CAM's own states, at +1, 0 and −1, (+1/0) lies 0.68 eV inside the conduction band. The energy of so spread an electron depends on the cell. At its one k-point, the perfect crystal's lowest empty level lies 1.19 eV above the conduction-band bottom, and the electron gains up to 0.30 eV by exchange with itself."]}, "run_times": {"this_property": ["Our DFT code, r²SCAN DFPT permittivity and Born charges with their ground state (8 atoms, 5×5×5 k-mesh, 7×7×7 k-mesh for the density and further k-points of its own for the field's response): 27 s on 16 vCPUs (AMD EPYC).", "Our DFT code, RPA@r²SCAN dielectric matrix at one q-point with its ground state (8 atoms, 4 k-points, 732 empty bands, 150 eV screening cutoff): 15 s on 16 vCPUs (AMD EPYC).", "Our DFT code, DD-RSH-CAM single point (8 atoms, 75 k-points): 29 s on 16 vCPUs (AMD EPYC).", "Our DFT code, r²SCAN single point (8 atoms, 75 k-points): 9 s on 4 vCPUs (AMD EPYC).", "Our DFT code, HSE06 single point (8 atoms, 75 k-points): 25 s on 16 vCPUs (AMD EPYC).", "Our DFT code, r²SCAN single point with band energies (8 atoms, 147 k-points, bands at 4 k-points): 10 s on 4 vCPUs (AMD EPYC).", "Our DFT code, r²SCAN DFPT Γ-point phonons, permittivity and Born charges with their ground state (8 atoms, 5×5×5 k-mesh, 7×7×7 k-mesh for the density and further k-points of its own for the field's response): 28 s on 16 vCPUs (AMD EPYC).", "pydefect, finite-size charge corrections, 15 runs: 2 to 3 s each on 4 vCPUs, summing to 32 s.", "Its runs, timed or not, include those on the perfect crystal, and the semilocal search for the defect's structures."]}}